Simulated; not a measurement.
{"formula": "CaLaGe", "space_group": "P-62m", "property": "relaxed structure and formation energy", "method": {"name": "r²SCAN", "program": "dft", "known_error": "On alloys and other crystals with few anions or none in our tests, it missed measured formation enthalpies by 0.05 eV per atom and volumes by 1.5% on average. Its competing phases and elements may have used any of our builds. Put on one zero, their energies agreed within 0.13 meV per atom in nine of ten, but about one magnetic run in fifty ended in another state."}, "notes": ["A learned potential took the relaxation's first steps, and DFT finished it. No distortion of lower symmetry was looked for, except any that an order of spins or orbitals brings, so the crystal may be unstable against one.", "The hull is built from a list of measured and predicted phases of these elements, in the same method. Most of those were relaxed by a learned potential and then loosely by DFT, which in a few left the potential's cell as it was.", "The states at the Fermi level are averaged over about 0.1 eV.", "A label such as Ge1 counts that element's sites, in the structure's order.", "The formation energy is relative to fcc Ca, double hcp La and diamond Ge.", "Our list of phases has no other structure of this formula, so none was compared.", "r²SCAN can give a metal moments that are too large, or that the real one lacks, and can choose the wrong order."], "structure": {"cell": {"a": 8.139, "c": 4.565}, "sites": [["Ca", "3f", 0.2592, 0, 0], ["La", "3g", 0.6027, 0, 0.5], ["Ge", "1b", 0, 0, 0.5], ["Ge", "2c", "1/3", "2/3", 0]], "relaxed_in": "r²SCAN", "before_relaxation": {"source": "a calculated one from the Alexandria database", "space_group": "P-62m", "cell": {"a": 8.137, "c": 4.577}, "sites": [["Ca", "3f", 0.2585, 0, 0], ["La", "3g", 0.5992, 0, 0.5], ["Ge", "1b", 0, 0, 0.5], ["Ge", "2c", "1/3", "2/3", 0]]}}, "values": {"formation_energy_eV_per_atom": -0.718, "energy_above_hull_meV_per_atom": 31, "cohesive_energy_eV_per_atom": 4.02, "band_gap_eV": 0.0, "states_at_fermi_level_per_eV_per_atom": 0.21, "unenhanced_sommerfeld_coefficient_mJ_per_K2_per_mol_of_atoms": 0.5, "density_g_per_cm3": 4.79, "volume_Å3_per_atom": 29.1, "magnetic_order": "ferromagnetic", "kind_of_order_is_decided_in_this_method": true, "net_moment_μB_per_formula_unit": 1.0, "dimensions_of_bonding": 3, "is_polar": false, "nearest_neighbours_Å": {"Ca–Ge": 3.06, "La–Ge": 3.23}, "neighbours": {"Ca": "4 Ge (2 at 3.06 and 2 at 3.11 Å), 6 La (2 at 3.61 and 4 at 3.65 Å) and 2 Ca at 3.65 Å", "La": "5 Ge (1 at 3.23 and 4 at 3.38 Å) and 6 Ca (2 at 3.61 and 4 at 3.65 Å)", "Ge1": "6 Ca at 3.11 Å and 3 La at 3.23 Å", "Ge2": "3 Ca at 3.06 Å and 6 La at 3.38 Å"}, "lowest_mixture_of_other_formulas": [{"formula": "La4Ge3", "space_group": "I-43d", "share_of_atoms": 0.583, "formation_energy_eV_per_atom": -0.974, "structure_is_by_analogy": true}, {"formula": "Ca2Ge", "space_group": "Pnma", "share_of_atoms": 0.25, "formation_energy_eV_per_atom": -0.723, "structure_is_from": "the Materials Project"}, {"formula": "Ca", "share_of_atoms": 0.167}], "energy_above_that_mixture_meV_per_atom": 31}, "notes_on_the_results": {"notes": ["It has no gap, as the valence and conduction bands overlap, by at least 0.25 eV."]}, "run_times": {"relaxation_and_ground_state": ["The learned potential PET-MAD, first guess at the structure, which DFT may not use (9 atoms): 14 s on 4 vCPUs (AMD EPYC).", "r²SCAN single point, 7 runs (9 atoms): from 9 s (200 k-points, light settings) to 51 s (396 k-points, spin-polarised) on 4 vCPUs (AMD EPYC), summing to 3.4 min.", "r²SCAN single point, 7 runs (spin-polarised): from 14 s (18 atoms, 100 k-points, light settings) to 70 s (18 atoms, 180 k-points) on 16 vCPUs (AMD EPYC), summing to 4.4 min.", "r²SCAN relaxation (9 atoms, 200 k-points, spin-polarised, 4 steps): 16 s on 16 vCPUs (AMD EPYC).", "r²SCAN single point with band energies, 5 runs (9 atoms, 396 k-points, spin-polarised): from 17 s (bands at 14 k-points) to 49 s (bands at 274 k-points) on 16 vCPUs (AMD EPYC), summing to 2.2 min.", "Together these used 2.1 vCPU-hours."]}}